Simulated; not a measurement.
{"formula": "Sr2NiSb2", "space_group": "C2/m", "property": "relaxed structure and formation energy", "method": {"name": "r²SCAN+rVV10", "program": "dft"}, "notes": ["A learned potential took the relaxation's first steps, and DFT finished it. No distortion of lower symmetry was looked for, except any that an order of spins or orbitals brings, so the crystal may be unstable against one.", "The values with spin–orbit coupling rest on a further run, with no atom moved. All the others leave it out.", "The hull is built from a list of measured and predicted phases of these elements, in the same method. Most of those were relaxed by a learned potential and then loosely by DFT, which in a few left the potential's cell as it was.", "In our tests the cohesive energies of 22 transition metals missed by 0.4 eV per atom on average, and a compound carries its elements' errors in proportion.", "The states at the Fermi level are averaged over about 0.1 eV.", "A label such as Sr1 counts that element's sites, in the structure's order.", "Our list of phases has no other structure of this formula, so none was compared."], "values": {"formation_energy_eV_per_atom": -0.87, "energy_above_hull_meV_per_atom": 76, "cohesive_energy_eV_per_atom": 3.75, "band_gap_eV": 0.0, "states_at_fermi_level_per_eV_per_atom": 0.49, "unenhanced_sommerfeld_coefficient_mJ_per_K2_per_mol_of_atoms": 1.15, "density_g_per_cm3": 5.51, "volume_Å3_per_atom": 28.78, "magnetic_order": "none", "formation_energy_with_spin_orbit_eV_per_atom": -0.871, "band_gap_with_spin_orbit_eV": 0.0, "states_at_fermi_level_with_spin_orbit_per_eV_per_atom": 0.49, "dimensions_of_bonding": 3, "is_polar": false, "nearest_neighbours_Å": {"Ni–Sb": 2.46, "Sr–Sb": 3.34}, "neighbours": {"Sr1": "6 Sb at 3.34 to 3.51 Å, 2 Ni at 3.35 Å and 1 Sr at 3.64 Å", "Sr2": "7 Sb at 3.35 to 3.49 Å and 4 Ni (1 at 3.43, 2 at 3.46 and 1 at 3.57 Å)", "Ni": "3 Sb (2 at 2.46 and 1 at 2.47 Å) and 6 Sr at 3.35 to 3.57 Å", "Sb1": "2 Ni at 2.46 Å (122° apart), 1 Sb at 2.93 Å and 6 Sr at 3.34 to 3.49 Å", "Sb2": "1 Ni at 2.47 Å and 7 Sr at 3.36 to 3.51 Å"}, "lowest_mixture_of_other_formulas": [{"formula": "Sr5Sb4", "space_group": "Cmce", "share_of_atoms": 0.72, "formation_energy_eV_per_atom": -1.254, "structure_is_by_analogy": true}, {"formula": "NiSb", "space_group": "P6_3/mmc", "share_of_atoms": 0.16, "formation_energy_eV_per_atom": -0.273, "structure_is_from": "the Materials Project"}, {"formula": "Ni", "share_of_atoms": 0.12}], "energy_above_that_mixture_meV_per_atom": 76}, "structure": {"cell": {"a": 12.069, "b": 4.307, "c": 11.783, "beta": 109.97}, "sites": [["Sr", "4i", 0.0839, 0, 0.3975], ["Sr", "4i", 0.3115, 0, 0.8645], ["Ni", "4i", 0.425, 0, 0.1866], ["Sb", "4i", 0.0488, 0, 0.9017], ["Sb", "4i", 0.3448, 0, 0.3531]], "relaxed_in": "r²SCAN+rVV10", "before_relaxation": {"source": "a calculated one from the Alexandria database", "space_group": "C2/m", "cell": {"a": 12.203, "b": 4.343, "c": 11.916, "beta": 110.02}, "sites": [["Sr", "4i", 0.0841, 0, 0.3966], ["Sr", "4i", 0.3108, 0, 0.8646], ["Ni", "4i", 0.4255, 0, 0.1879], ["Sb", "4i", 0.0485, 0, 0.9016], ["Sb", "4i", 0.3455, 0, 0.354]]}}, "notes_on_the_results": {"notes": ["The formation energy is relative to fcc Sr (ferromagnetic in r²SCAN+rVV10, unlike the real metal; the moments lower that metal by about 8 meV per Sr atom), ferromagnetic fcc Ni and rhombohedral Sb.", "No lower state came from starting with parallel or opposed spins. The first, coarse run had moments, which died in the relaxation."], "on_the_method": {"known_error": "On compounds with a large volume per atom in our tests, it missed measured formation enthalpies by 0.06 eV per atom and volumes by 1.7% on average. Its competing phases and elements may have used any of our builds. Put on one zero, their energies agreed within 0.13 meV per atom in nine of ten, but about one magnetic run in fifty ended in another state."}}, "run_times": {"relaxation_and_ground_state": ["The learned potential PET-OMat, first guess at the structure, which DFT may not use (10 atoms): 7 s on 4 vCPUs (AMD EPYC).", "r²SCAN+rVV10 single point, 3 runs (10 atoms): from 15 s (128 k-points, light settings) to 20 s (36 k-points, spin-polarised) on 4 vCPUs (AMD EPYC), summing to 50 s.", "r²SCAN+rVV10 single point, 11 runs: from 9 s (10 atoms, 135 k-points, light settings) to 24 s (20 atoms, 64 k-points, spin-polarised, light settings) on 16 vCPUs (AMD EPYC), summing to 2.6 min.", "r²SCAN+rVV10 relaxation, 3 runs (10 atoms, 5 steps): from 25 s to 27 s (both of those: 162 k-points, spin-polarised) on 16 vCPUs (AMD EPYC), summing to 78 s.", "r²SCAN+rVV10 single point with band energies (10 atoms, 180 k-points, bands at 236 k-points): 24 s on 16 vCPUs (AMD EPYC).", "r²SCAN+rVV10 single point with density of states (10 atoms, 100 k-points, 800-point k-mesh for the density of states): 18 s on 16 vCPUs (AMD EPYC).", "r²SCAN+rVV10+SOC single point with density of states (10 atoms, 100 k-points, 800-point k-mesh for the density of states): 59 s on 16 vCPUs (AMD EPYC).", "Together these used 93 vCPU-minutes."]}}